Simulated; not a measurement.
{"formula": "K2Mg2SeS2", "space_group": "C2/m", "property": "refractive index and optical absorption", "method": {"name": "r²SCAN+rVV10 by independent particles, moved to HSE06's gap, without excitons, local fields, phonons or spin–orbit coupling", "program": "dft", "known_error": "In our tests on 54 crystals with direct gaps over 1.2 eV, it missed the refractive index measured below the gap by 3% on average, while Abbe numbers were about a quarter too high, and absorption near the edge was often only half the measured."}, "notes": ["The onsets share the error of HSE06's gap. In our tests on 150 semiconductors to which it gave 1 to 4 eV, HSE06 missed the measured gap by 0.3 eV on average, and was up to about 1 eV too narrow in ionic ones.", "The remaining notes are on the crystal's structure and ground state.", "The gap in r²SCAN+rVV10 is typically 20 to 30% too narrow, by our tests."], "values": {"refractive_index_at_long_wavelengths": 1.92, "electronic_permittivity": 3.69, "refractive_index_at_589_nm": 1.99, "refractive_index_at_589_nm_by_polarisation": {"at 26° from c": 1.96, "along b": 1.97, "at 60° from a": 2.03}, "birefringence_at_long_wavelengths": 0.053, "birefringence_at_589_nm": 0.064, "abbe_number": 19, "onset_of_direct_absorption_at_1_per_μm_eV": 3.93, "onset_above_band_gap_eV": 1.2, "onset_of_direct_absorption_at_10_per_μm_eV": 4.55, "direct_absorption_at_589_nm_per_μm": 0, "efficiency_of_an_ideal_solar_cell_0.5_μm_thick_by_direct_absorption_percent": 2.3}, "structure": {"cell": {"a": 13.903, "b": 4.053, "c": 8.061, "beta": 124.34}, "sites": [["K", "4i", 0.4417, 0, 0.2377], ["Mg", "4i", 0.1973, 0, 0.317], ["Se", "2a", 0, 0, 0], ["S", "4i", 0.1826, 0, 0.6131]], "relaxed_in": "r²SCAN+rVV10", "starting_structure": "a calculated one from the Alexandria database"}, "ground_state": {"method": "r²SCAN+rVV10", "program": "dft", "energy_above_hull_meV_per_atom": 42, "magnetic_order": "none"}, "notes_on_the_results": {"notes": ["Every transition is moved up by 0.48 eV, which makes the least direct gap 2.78 eV, as in HSE06. The band gap in HSE06 is 2.73 eV, and without phonons nothing is absorbed between the two.", "The transition across r²SCAN+rVV10's least direct gap, at Γ, is weak: its Kane energy 2|p|²/m is 0.43 eV, as a mean over polarisations. The first transition at that point whose mean Kane energy is 1 eV or more lies 1.13 eV higher.", "Direct absorption that is under 1 per μm, but can still matter in a thick piece, begins at the least direct gap of 2.78 eV.", "Some polarisation reaches 1 per μm at 2.91 eV, and each has done so by 4.06 eV. But they don't all reach it at once until 4.22 eV.", "Up to 10 eV, the mean ε₂, smoothed by 0.1 eV, has peaks of 6.5 at 7.1 eV and 5.5 at 8.1 eV.", "Sunlight (AM1.5G) offers 3.7 mA/cm² above the band gap of 2.73 eV, of which a film 500 nm thick on a mirror, with no reflection at its front, absorbs 1.1 by direct transitions. With only the radiative loss of a perfect absorber with that gap, a film's efficiency would be 2.3%."]}, "run_times": {"this_property": ["HSE06 single point with band energies (7 atoms, 54 k-points, bands at 2 k-points): 11 s on 16 vCPUs (Intel Xeon).", "r²SCAN+rVV10 single point with independent-particle optics (7 atoms, 96 k-points, 48-point k-mesh for the optics, 68 bands, k·p interpolation between the k-points): 69 s on 4 vCPUs (Intel Xeon).", "r²SCAN+rVV10 single point with independent-particle optics (7 atoms, 96 k-points, 1 k-point for the optics, 14 empty bands): 36 s on 4 vCPUs (Intel Xeon).", "Together these used 9.9 vCPU-minutes."]}}